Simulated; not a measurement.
{"formula": "La3Pt8In", "space_group": "R3m", "property": "optical response and colour of a metal", "method": {"name": "r²SCAN", "program": "dft", "known_error": "In our tests on 21 metals, its reflectance near 633 nm missed the measured one by 4 percentage points in the median, but by 19 to 28 in copper, TiN and AuAl₂, and in an earlier test by 38 in VN."}, "notes": ["The spectrum is that of independent particles, without local fields or spin–orbit coupling. The free electrons' damping isn't calculated, but taken as 0.1 eV. The transitions between bands are smeared by 0.1 eV, and their lifetimes, which would smooth peaks and dips, are left out.", "A reflectance is a flat surface's at normal incidence, and the colour is that of its mirror reflection in daylight. They and ε are means over polarisations. The film is free-standing and has that mean ε, and the sunlight is AM1.5G. The sphere is far smaller than the wavelength, and a value for a range is a mean over photon energy.", "r²SCAN misplaces the f levels of La, so the transitions from or to them are unreliable.", "The lowest plasmon is taken as the first energy at which ε₁ rises through zero with an ε₂ under 2, or under 5 if that zero is sharp. The strongest peak of energy loss can lie far higher. Over 8 eV ε₁ often grazes zero, so the plasmon can be many eV wide, and another zero could have counted. Its energy hasn't been tested against measurement."], "values": {"unscreened_plasma_energy_of_free_electrons_eV": 2.94, "least_unscreened_plasma_energy_over_polarisations_eV": 2.76, "polarisation_of_plasmon_and_onset": "none, as they are those of the mean ε", "lowest_plasmon_eV": 12.25, "interband_onset_eV": null, "reflectance_percent": {"450 nm": 55, "550 nm": 55, "633 nm": 52, "650 nm": 52}, "permittivity_at_633_nm": {"ε1": 6.1, "ε2": 22}, "interband_ε2": {"0.5 eV": 73, "0.75 eV": 41, "1 eV": 27, "1.25 eV": 25, "1.5 eV": 25, "2 eV": 23, "3 eV": 16, "5 eV": 9.3}, "colour_CIELAB": {"L*": 79, "a*": -2, "b*": 0, "C*": 2}, "sunlight_absorbed_by_an_opaque_piece_percent": 44, "daylight_through_a_10_nm_film_percent": 18, "width_of_hyperbolic_range_eV": 0.0, "absorption_of_a_small_sphere_in_water_um2_per_um3": {"400 to 700 nm": 12, "700 to 1350 nm": 4.9}, "mean_interband_ε2_from_800_to_2500_nm": 34}, "structure": {"cell": {"a": 5.508, "c": 26.821}, "sites": [["La", "3a", 0, 0, 0], ["La", "3a", 0, 0, 0.1283], ["La", "3a", 0, 0, 0.5136], ["Pt", "3a", 0, 0, 0.3164], ["Pt", "3a", 0, 0, 0.8169], ["Pt", "9b", 0.1661, 0.8339, 0.4006], ["Pt", "9b", 0.1678, 0.8322, 0.9002], ["In", "3a", 0, 0, 0.6399]], "relaxed_in": "r²SCAN", "starting_structure": "a calculated one from the Alexandria database"}, "ground_state": {"method": "r²SCAN", "program": "dft", "energy_above_hull_meV_per_atom": 14, "magnetic_order": "none"}, "notes_on_the_results": {"notes": ["The free electrons' plasma energy is 2.94 eV (3.0 across c and 2.8 along c). The mean ε₁ first rises through zero at 0.97 eV, but with an ε₂ of 28 that is too damped to count as a plasmon. The lowest zero that is sharp, or has little loss, is the plasmon at 12.25 eV.", "The mean ε₂ of the transitions between bands is already over 1 at 0.3 eV, the lowest energy that is looked at, so no onset is given. A clear window, in which it stays under 1 just above the plasmon, is looked for only where the plasmon lies under 5 eV.", "At 633 nm, depending on the polarisation, it reflects 51% across c and 54% along c, a contrast of 3 points.", "The absorption of a small sphere of it in water has no strong, clear peak between 0.5 and 5 eV, but rises to 56 μm² per μm³ by 5 eV. The sphere's plasmon needs ε₁ near −3.5 and a small ε₂.", "From 2.57 eV to 2.72 eV, ε₁ is negative for one polarisation and positive for another, and that is the widest of several such stretches. But to count as hyperbolic it has to be larger in size than ε₂ in both, and no such range is 0.05 eV wide. Within that stretch it comes nearest at 2.64 eV, where ε is −1.5 + 22i across c and 1.2 + 20i along c."]}, "run_times": {"this_property": ["r²SCAN single point with independent-particle optics (12 atoms, 256 k-points, 240 bands, k·p interpolation between the k-points): 3.7 min on 4 vCPUs (AMD EPYC)."]}}